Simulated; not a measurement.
{"formula": "ZnTe", "space_group": "P6_3mc", "property": "lattice thermal conductivity", "of": {"temperature_K": 300}, "method": {"name": "the phonons' Boltzmann equation with three-phonon, four-phonon and isotope scattering, and wave-like tunnelling between branches, on forces from r²SCAN+rVV10", "program": "The DFT code, phono3py 4.13 and FourPhonon 1.3, with our own scripts for the force constants", "known_error": "In our test of r²SCAN near 300 K on 44 crystals that are bonded in three dimensions, it lay typically 13% above single crystals' measured values and 50% above polycrystals', and one in ten was off by a factor of 2."}, "notes": ["The conductivity is a mean over directions, for the perfect lattice as it is at 0 K, whether or not that survives to this temperature.", "The force constants were fitted to the forces in 108 randomly displaced supercells, with Born charges found by perturbation theory with r²SCAN.", "The strongest bonds set the cubic forces' share, which says little of a loosely held atom.", "The carriers' medians are weighted by the heat that each mode carries, and that of the free path needn't be the product of the other two. These medians follow whichever modes still carry the heat, so more scattering can raise them.", "Branches are counted from the lowest at each wavevector.", "The phonons' mesh has 3,971 wavevectors, and a listed mode's share of the heat is that of all its equivalent wavevectors together. The modes nearest Γ also stand for the longer waves that the mesh misses, so their shares, and those of the lowest frequencies, depend on the mesh. The four-phonon rates are sampled at random, so the lifetime and share of a mode that is scattered mostly that way can be far off.", "The grains' walls are taken to scatter every phonon.", "Wavevectors q are in the reciprocal axes of the conventional cell.", "The values leave out spin–orbit coupling.", "The remaining notes are on the crystal's structure and ground state.", "A real form can lie above another if it is made at high pressure or temperature. DFT can also misrank two forms, as r²SCAN puts rutile above anatase, and hcp Co above bcc.", "The gap in r²SCAN+rVV10 is typically 20 to 30% too narrow, by our tests.", "With spin–orbit coupling a gap in r²SCAN+rVV10 is usually too narrow, so it needn't be nearer the real one than the gap without."], "values": {"conductivity_W_per_m_K": 17, "conductivity_by_axis_W_per_m_K": {"a": 17, "b": 17, "c": 17}, "isotopically_pure_conductivity_W_per_m_K": 18, "conductivity_in_100_nm_grains_W_per_m_K": 6.2, "lattice_thermal_diffusivity_mm2_per_s": 12, "isochoric_heat_capacity_MJ_per_m3_K": 1.42, "heat_carriers": {"median_free_path_nm": 330, "median_speed_km_per_s": 1.9, "median_lifetime_ps": 160, "percent_of_heat_capacity_that_carries_half_the_heat": 1.1}, "frequency_below_which_heat_is_carried_cm-1": {"50%": 33, "90%": 82}, "percent_of_heat_by_frequency_cm-1": {"0 to 20": 18, "20 to 30": 24, "30 to 40": 21, "40 to 50": 9, "50 to 60": 9, "60 to 70": 6, "70 to 80": 4, "80 to 90": 4, "90 to 100": 3, "over 100": 4}, "percent_of_heat_by_branch": {"1": 27, "2": 30, "3": 22, "4": 6, "5": 14, "6": 1, "7 to 12": 1}, "modes_that_carry_the_most_heat": [{"branch": 3, "at": "q = (1/19, 0, 1/11)", "equivalent_wavevectors": 12, "frequency_cm-1": 24, "speed_km_per_s": 3.7, "lifetime_ps": 360, "percent_of_heat": 5.0}, {"branch": 3, "at": "q = (1/19, 0, 0)", "equivalent_wavevectors": 6, "frequency_cm-1": 18, "speed_km_per_s": 3.8, "lifetime_ps": 480, "percent_of_heat": 4.2}, {"branch": 2, "at": "q = (1/19, 0, 1/11)", "equivalent_wavevectors": 12, "frequency_cm-1": 15, "speed_km_per_s": 2.3, "lifetime_ps": 380, "percent_of_heat": 2.1}, {"branch": 3, "at": "q = (0, 0, 1/11)", "equivalent_wavevectors": 2, "frequency_cm-1": 19, "speed_km_per_s": 4.3, "lifetime_ps": 520, "percent_of_heat": 1.9}, {"branch": 2, "at": "q = (2/19, 1/19, 1/11)", "equivalent_wavevectors": 24, "frequency_cm-1": 26, "speed_km_per_s": 1.9, "lifetime_ps": 330, "percent_of_heat": 1.8}, {"branch": 3, "at": "q = (1/19, 1/19, 1/11)", "equivalent_wavevectors": 12, "frequency_cm-1": 34, "speed_km_per_s": 3.5, "lifetime_ps": 160, "percent_of_heat": 1.6}, {"branch": 2, "at": "q = (1/19, 1/19, 1/11)", "equivalent_wavevectors": 12, "frequency_cm-1": 19, "speed_km_per_s": 2.1, "lifetime_ps": 430, "percent_of_heat": 1.6}, {"branch": 1, "at": "q = (2/19, 1/19, 1/11)", "equivalent_wavevectors": 24, "frequency_cm-1": 25, "speed_km_per_s": 1.8, "lifetime_ps": 340, "percent_of_heat": 1.6}], "heat_capacity_weighted_anharmonic_linewidth_percent_of_frequency": 1.0, "cubic_forces_at_classical_thermal_displacements_percent_of_harmonic": 22, "four_phonon_percent_of_heat_carrying_phonons_scattering": 22, "tunnelling_percent_of_conductivity": 0}, "measured": ["Measured on ZnTe (cubic, F-43m): thermal conductivity 0.18 W/(cm K) (300 K).", "Measured on ZnTe (F-43m): thermal conductivity 18 W/(m K) (300 K).", "Measured on ZnTe (F-43m): thermal conductivity 0.18 W/(cm K) (300 K, lattice part).", "Measured on ZnTe (F-43m): thermal conductivity 13.21 W/(m K) (295 K, photopyroelectric diffusivity and effusivity)."], "structure": {"cell": {"a": 4.288, "c": 7.065}, "sites": [["Zn", "2b", "1/3", "2/3", 0], ["Te", "2b", "1/3", "2/3", 0.3732]], "relaxed_in": "r²SCAN+rVV10", "starting_structure": "a measured one from the Crystallography Open Database"}, "ground_state": {"method": "r²SCAN+rVV10", "program": "dft", "energy_above_hull_meV_per_atom": 6, "magnetic_order": "none"}, "notes_on_the_results": {"notes": ["The conductivity would be 32% higher without four-phonon scattering, and 2% lower in the relaxation-time approximation.", "Our own correction for the longest sound waves, which phono3py's mesh samples poorly, gives 8% of the conductivity.", "A separate calculation of its harmonic spectrum, by frozen waves, found no imaginary mode at its own wavevectors.", "The remaining notes are on the crystal's structure and ground state.", "The crystal lies 6 meV per atom above another structure of this formula, a measured one (COD 1540181) in space group F-43m."]}, "run_times": {"this_property": ["Drawing of randomly displaced supercells: 1 s on 4 vCPUs (Intel Xeon).", "r²SCAN+rVV10 single point, 56 runs: from 8 s (32 atoms, 2×2×2 k-mesh) to 15 s (32 atoms, 18 k-points) on 16 vCPUs (AMD EPYC), summing to 9.3 min.", "r²SCAN+rVV10 single point, 56 runs: from 7 s (16 atoms, 2×2×2 k-mesh) to 20 s (28 atoms, 8 k-points) on 4 vCPUs (AMD EPYC), summing to 14 min.", "r²SCAN DFPT permittivity and Born charges with their ground state (4 atoms, 196 k-points, 600-point k-mesh for the density and further k-points of its own for the field's response): 37 s on 4 vCPUs (AMD EPYC).", "phono3py and FourPhonon, phonon Boltzmann transport with three-phonon scattering and randomly sampled four-phonon processes, after a fit of force constants to given forces (4 atoms, 3,971 three-phonon q-points): 3.4 min on 16 vCPUs (AMD EPYC).", "Together these used 4.3 vCPU-hours."]}}